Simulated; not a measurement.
{"formula": "TiMo3N4", "space_group": "Pm-3m", "property": "thermal expansion", "method": {"name": "harmonic phonons by finite displacements in r²SCAN", "program": "Our DFT code for the forces and phonopy 4.13 for the interpolation, with our own scripts for the force constants and sums", "known_error": "In our tests of r²SCAN, 11 of 136 crystals with a measured structure had an imaginary mode, and in 7 crystals whose lowest mode was at 20i to 73i cm⁻¹, VASP's lay within 9 cm⁻¹ of it."}, "notes": ["Its magnetic state has less symmetry than its space group, as has any distortion that comes with it, which can split modes, and where it makes two kinds of one named point, the softer is listed.", "The electrons are smeared by 0.15 eV, which weakens any anomaly that comes from the Fermi surface.", "The k-points can move a metal's low modes far: in our tests a denser mesh raised one by half in one metal, and made a large imaginary one real in another.", "The spectrum is that of this magnetic state, and weak moments that the real metal lacks could hide an instability."], "caution": "Some of these results are doubtful; see the notes after them.", "values": {"mean_linear_expansion_at_300_K_1e-6_per_K": null}, "structure": {"cell": {"a": 4.32}, "sites": [["Ti", "1a", 0, 0, 0], ["Mo", "3c", 0, 0.5, 0.5], ["N", "1b", 0.5, 0.5, 0.5], ["N", "3d", 0.5, 0, 0]], "relaxed_in": "r²SCAN", "starting_structure": "an ordered model of a disordered alloy, made by putting other elements into a structure from the Materials Project or the Crystallography Open Database and relaxing it with the learned potential PET-OMat"}, "ground_state": {"method": "r²SCAN", "program": "our DFT code", "energy_above_hull_meV_per_atom": 311, "magnetic_order": "ferrimagnetic"}, "notes_on_the_results": {"notes": ["No expansion was calculated, since the quasi-harmonic approximation needs every phonon to be real.", "The imaginary modes weren't calculated again with more k-points, although too few can make one where the bands are steep.", "There are imaginary modes at 5 of the 6 wavevectors that were calculated. The lowest calculated mode is 298i cm⁻¹ at Γ. It has 73% of its kinetic energy on Mo and 26% on N. N moves furthest. So in r²SCAN the crystal would distort at 0 K, but that functional can invent such a mode in a magnetic metal. In our test it gave a stable ferromagnet (hcp Co) a mode of about 250i cm⁻¹ in two codes, where PBEsol has a real one at 266 cm⁻¹. But 17% of the modes in its spectrum are imaginary, against 1% in that test.", "The remaining notes are on the crystal's structure and ground state.", "Only some starts reach its moments, and DFT often gives such a metal moments that the real one lacks, so this one's may not be real."]}, "run_times": {"this_property": ["Our DFT code, r²SCAN single point (8 atoms, 1,024 k-points, spin-polarised): 25 s on 4 vCPUs (AMD EPYC).", "Our DFT code, r²SCAN single point, 28 runs (spin-polarised): from 33 s (8 atoms, 1,024 k-points) to 2.1 min (16 atoms, 512 k-points) on 16 vCPUs (AMD EPYC), summing to 34 min.", "phonopy, phonon spectrum and thermal properties from given force constants (8 atoms): 1 s on 4 vCPUs (AMD EPYC).", "phonopy, phonon density of states from given force constants (8 atoms): 2 s on 4 vCPUs (AMD EPYC).", "Together these used 9.2 vCPU-hours."]}}